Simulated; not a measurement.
{"step": "H2* → 2 H*", "covered_by": "O*, 10 in the cell, or 9.7 a nm²", "face": "Ir(111)", "about": "Part of a network of reactions for the thermal atomic layer deposition of Ir on itself. The slab was cut from the crystal at rev-vdW-DF2's lattice (a = 3.859 Å), and is 11.1 Å thick, with its lowest 67% of atoms held. In rev-vdW-DF2's tests of this slab with Cl, CO and an adatom, a finer k-mesh than the energies' moved an energy of adsorption by up to 0.02 eV (1.0%), a wider cell (where the site was the same) by 0.05 eV (2.3%), and more held layers by 0.06 eV (2.9%), where the percentages are of those energies' mean size.", "method": "Plane-wave PAW DFT in our DFT code. rev-vdW-DF2 made the structures and vibrations, from starts that learned potentials proposed, and r²SCAN+rVV10, optB88-vdW and RPBE are single points on those structures. optB88-vdW is close kin to rev-vdW-DF2, so their agreement shows little. RPBE has no dispersion, so it binds large fragments too weakly, to the slab and to each other. A star marks what is adsorbed. Energies are electronic, with no zero-point energy unless they say so. PET-MAD ran with D3 dispersion. The slab is Ir96, with its lowest 64 atoms held, in a cell of 1.03 nm² by 27.5 Å, with a dipole correction. Its k-mesh is 2×2 shifted for structures and 3×3 shifted for energies, which are extrapolated from a Gaussian smearing of 0.2 eV. Each energy had a search for lower electronic states. rev-vdW-DF2's also tested for a magnet, and the other methods have spin only where it found one. In a bond or a structure the slab's atoms are marked (s) and the layer's (l), and z is from the slab's highest atom under the layer alone. Atoms count as bonded within 1.22 times the sum of their covalent radii plus 0.1 Å, and hollows of different stacking aren't told apart. Wavenumbers are with the slab held still, so by the reduced mass the stretch of a bond to one of its atoms is too low, by up to about half where that atom is much the lighter. The layer is held still too, so the stretch of a heavy atom's bond to one of its light atoms can be several times too low. The layer's copies are spectators, and whatever the equation names is added to them. Every structure has that same count, which stay whole on the slab but are arranged anew, and its energy is taken against the layer alone, as its own search arranged it, which needn't be the lowest way. What is added can squeeze the spectators into the rest of a small cell, which can cost more than on a wide face at this coverage. Only a metal atom that is added, bare or in a complex, may bond to spectators, and not if one of its ligands is their like. Any other bond to one counts as another species, and so as another step. Whether such a layer would form, or last at a process's temperature, isn't tested here. Each reactant and product is at its lowest found, in a cell of its own with the whole layer. But H2* was sought by landing the free molecule, so a lower form may lie behind a barrier. A path may pass through such a form, and the values still count from the given one.", "the_layer_alone_in_rev-vdW-DF2": {"copies_by_their_bonds": {"O to 3 Ir": 10}}, "search": "The learned potential PET-MAD began 18 scans and 40 guesses with the bonds half made, tried tops in 32 further arrangements of the spectators, and refined the lowest. DFT tried 3 of its lowest paths, and a lower one may exist. Moves between sites, of the spectators too, are taken to be faster than the step.", "known_errors": ["Against 15 barriers of small molecules on Ru, Rh, Ir and NiAl, derived from measurements (three are those of functionals that match molecular beams, one of them RPBE), the mean absolute error was 0.41 eV (46% of the mean size) in rev-vdW-DF2, 0.50 (55%) in r²SCAN+rVV10, 0.35 (39%) in optB88-vdW and 0.16 (18%) in RPBE. On average rev-vdW-DF2 put the 7 from the gas 0.56 eV (77%) too low, the 5 splittings on the surface 0.29 eV (31%) too low and the 3 recombinations 0.28 eV (22%) too high. In rev-vdW-DF2, 29 differences between them of over 0.2 eV (0.87 on average) were 58% off, and 86% had the right sign. So rev-vdW-DF2 missed our pass mark (0.2 eV and 25%, with differences under 50% off and 85% right in sign). RPBE met it. Trends between faces are barely tested. No measured case had a halogen, a precursor or a large ligand, or was on Mo or a silicide.", "That check is of clean faces. Among spectators only two values were checked, water's binding among O on Ru and CO's barrier to burning among O on Rh (with 0.44 of a layer, against the measured 0.5), and the mean absolute error was 0.18 eV (20% of the mean size) in rev-vdW-DF2, 0.33 (37%) in r²SCAN+rVV10, 0.18 (21%) in optB88-vdW and 0.27 (30%) in RPBE. These are too few for a pass.", "A lower arrangement may exist. A fragment that is no step's reactant has seldom had such a start.", "Of 161 random states and tops on covered faces, a search twice as long from another seed found one lower by over 0.1 eV for 29 (18%), by 1.12 eV at most, and only a higher one for 25. It found one for 1 of the 2 that had none.", "In 14 random cases with no spin in the narrower cells, VASP's r²SCAN+rVV10 gave the saddles' heights over their two ends within 0.008 eV of this program's on average (1.0% of their mean size), and 0.04 eV at worst."], "outcome": "The top is a saddle that was converged on DFT's forces, with a negative curvature along its mode. DFT relaxations from its two sides gave the structures before and after it. Those could stop at 0.05 eV/Å, so either may be a shelf and no true minimum. It's the highest point of a path of several stages, not all of which DFT followed. The reactants are still whole on both sides of this saddle, so it only changes how they're bound. A further search went on from there towards the products, and its top lies 0.29 eV lower in rev-vdW-DF2.", "top_above_the_reactants_eV": {"covered": {"rev-vdW-DF2": 0.43, "r²SCAN+rVV10": 0.35, "optB88-vdW": 0.47, "RPBE": 0.57, "range": "0.22 eV, 48% of their mean size (0.12 eV without RPBE)"}, "clean": {"rev-vdW-DF2": 0.06, "r²SCAN+rVV10": 0.0, "optB88-vdW": 0.07, "RPBE": 0.16}}, "top_above_the_free_molecule_eV": {"covered": {"rev-vdW-DF2": 0.36, "r²SCAN+rVV10": 0.27, "optB88-vdW": 0.37, "RPBE": 0.59, "range": "0.32 eV, 81% of their mean size (0.10 eV without RPBE)", "signs": "agree"}, "clean": {"rev-vdW-DF2": 0.01, "r²SCAN+rVV10": -0.06, "optB88-vdW": 0.01, "RPBE": 0.18}}, "top_above_the_products_eV": {"covered": {"rev-vdW-DF2": 0.45, "r²SCAN+rVV10": 0.64, "optB88-vdW": 0.35, "RPBE": 0.33, "range": "0.31 eV, 70% of their mean size (0.29 eV without RPBE)"}, "clean": {"rev-vdW-DF2": 1.01, "r²SCAN+rVV10": 1.19, "optB88-vdW": 0.95, "RPBE": 0.93}}, "reaction_energy_eV": {"covered": {"rev-vdW-DF2": -0.02, "r²SCAN+rVV10": -0.29, "optB88-vdW": 0.12, "RPBE": 0.24, "range": "0.53 eV, 316% of their mean size (0.41 eV without RPBE)", "signs": "differ"}, "clean": {"rev-vdW-DF2": -0.96, "r²SCAN+rVV10": -1.18, "optB88-vdW": -0.88, "RPBE": -0.77}}, "rise_of_the_top_from_the_clean_face_eV": {"rev-vdW-DF2": 0.35, "r²SCAN+rVV10": 0.33, "optB88-vdW": 0.36, "RPBE": 0.41, "range": "0.08 eV, 22% of their mean size (0.03 eV without RPBE)", "signs": "agree"}, "rates": {"about": "By transition-state theory, at kT/h over the highest in free energy of the top and the two sides, with no tunnelling, diffusion or count of equivalent paths. Where two fragments meet, a constant is per site, and is to be multiplied by both coverages. The adsorbate's atoms vibrate harmonically on a rigid slab, with imaginary modes and those under 50 cm⁻¹ raised to that, which understates the entropy of what is loosely bound. They leave out the layer's own vibrations and the entropy of its arrangements.", "°C": [200, 300, 400], "forward": {"rev-vdW-DF2_zero_point_change_to_the_top_eV": -0.01, "rev-vdW-DF2_prefactor_over_the_top_at_300_°C_per_s": "1.3e+12", "log10_rate_constant_per_s": {"rev-vdW-DF2": [7.6, 8.4, 8.9], "r²SCAN+rVV10": [8.4, 9.0, 9.5], "optB88-vdW": [7.2, 8.0, 8.6], "RPBE": [6.1, 7.1, 7.9], "range": [2.3, 1.9, 1.6], "range_without_RPBE": [1.2, 1.0, 0.9]}}, "backward": {"rev-vdW-DF2_zero_point_change_to_the_top_eV": -0.09, "rev-vdW-DF2_prefactor_over_the_top_at_300_°C_per_s": "3.7e+14", "log10_rate_constant_per_s": {"rev-vdW-DF2": [10.5, 11.4, 12.0], "r²SCAN+rVV10": [8.6, 9.8, 10.6], "optB88-vdW": [11.6, 12.3, 12.8], "RPBE": [11.8, 12.5, 12.9], "range": [3.2, 2.7, 2.3], "range_without_RPBE": [3.0, 2.5, 2.2]}}, "from_the_gas": {"about": "Of an ideal gas that is trapped at every collision, and then either leaves or takes this step, on 15 sites a nm². It assumes a free way to where the path begins, which may be a ready hole in the layer, so the real chance may be orders of magnitude lower.", "collisions_per_site_and_s_at_10_Pa": [57000.0, 52000.0, 48000.0], "log10_chance_per_collision_if_the_way_in_is_free": {"rev-vdW-DF2": [-4.1, -3.3, -2.7], "r²SCAN+rVV10": [-3.2, -2.6, -2.1], "optB88-vdW": [-4.3, -3.5, -2.8], "RPBE": [-6.6, -5.3, -4.4], "range": [3.4, 2.7, 2.3], "range_without_RPBE": [1.1, 0.9, 0.7]}}}, "in_rev-vdW-DF2": {"apart": {"H2*": "it lies clear of the slab", "H*": "H to 1 Ir"}, "along_the_path": {"before": {"eV_against_the_top_on_the_structures_mesh": -0.01, "parting_H1–H2_Å": 0.76, "bonded": "it lies clear of the slab"}, "top": {"eV_against_the_top_on_the_structures_mesh": 0.0, "parting_H1–H2_Å": 0.76, "bonded": "no bond to the slab"}, "after": {"eV_against_the_top_on_the_structures_mesh": -0.3, "parting_H1–H2_Å": 0.98, "bonded": "H to 1 Ir (×2)"}}, "at_the_top": {"bonds_to_the_slab_Å": "none, and the nearest contact is 2.48 Å", "own_bonds_Å": {"H1–H2": 0.76}, "bader_charge_e": 0.04, "bader_charges_e": {"H1": 0.03, "H2": 0.01}, "work_function_eV": {"the_layer_alone": 6.36, "with_it": 6.21}, "wavenumbers_cm-1": "179i 127i 204 222 241 4099", "to_the_nearest_spectators_Å": ["H2–O(l) 2.88", "H1–O(l) 3.06", "H1–O(l) 3.16"], "structure_Å": "H1 0.00 0.00 2.40; H2 -0.21 -0.73 2.32; O(l) -0.15 -3.41 1.26; O(l) 2.59 1.14 1.24; O(l) -2.70 1.17 1.23"}}, "notes": ["On the clean face, the saddle's mode hardly changes the reacting H–H distance, so it's mainly another motion, such as a turn, a slide or an approach to the slab."], "doubts": ["Some of these results are doubtful; see the notes after them."], "notes_on_the_results": {"doubts": ["The top has a second imaginary mode, of 127i cm⁻¹, so a lower structure may lie near.", "The clean face's top has a second imaginary mode, of 129i cm⁻¹, so a lower structure may lie near."]}, "run_times": ["a search for a fragment's layers with the learned potential PET-MAD (114 atoms): 1,346 s on 16 vCPUs (AMD EPYC).", "anneals by molecular dynamics, and relaxations with a learned potential, and not DFT (106 atoms): 139 s on one shared H100.", "relaxations with a learned potential, and not DFT (106 atoms): 1 s on one shared H100.", "rev-vdW-DF2 relaxation of a slab in our DFT code, 5 runs (106 atoms): 68 to 123 s each on 16 vCPUs (AMD EPYC, Intel Xeon).", "rev-vdW-DF2 single point on a slab in our DFT code, with a search for lower electronic states, 3 runs (106 to 108 atoms): 48 to 910 s each on 16 vCPUs (AMD EPYC, Intel Xeon).", "a search for a fragment's poses with the learned potential PET-MAD (98 atoms): 132 s on 16 vCPUs (AMD EPYC).", "a search for a step's saddles with the learned potential PET-MAD, 3 runs (98 to 108 atoms): 1,114 to 1,862 s each on 16 vCPUs (AMD EPYC, Intel Xeon).", "a search for a fragment's poses among spectators with the learned potential PET-MAD (108 atoms): 236 s on 16 vCPUs (Intel Xeon).", "rev-vdW-DF2 search for a saddle and its ends in our DFT code, with the learned potential PET-MAD choosing the steps, 2 runs (108 atoms): 854 to 2,280 s each on 16 vCPUs (AMD EPYC).", "r²SCAN+rVV10 single point on a slab in our DFT code, with a search for lower electronic states, 2 runs (106 to 108 atoms): 225 to 508 s each on 16 vCPUs (AMD EPYC, Intel Xeon).", "optB88-vdW single point on a slab in our DFT code, with a search for lower electronic states, 2 runs (106 to 108 atoms): 71 to 288 s each on 16 vCPUs (AMD EPYC, Intel Xeon).", "RPBE single point on a slab in our DFT code, with a search for lower electronic states, 2 runs (106 to 108 atoms): 48 to 54 s each on 16 vCPUs (AMD EPYC).", "rev-vdW-DF2 force constants of an adsorbate by finite differences in our DFT code (108 atoms): 318 s on 16 vCPUs (AMD EPYC)."]}